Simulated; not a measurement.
{"material": "Sn(100) on ThO₂(111) (fluorite structure)", "family": "metal films on oxides and halides", "design": {"metal": "Sn(100)", "substrate": "ThO2(111)"}, "interface": "Sn(100) on ThO₂(111) (fluorite structure)", "metal_structure": "β-tin", "model": "A clean film on a clean face, at 0 K. It is strained to a common cell with at least six of its atoms to a layer, and never to a smaller one or a multiple of that, even where the two lattices match, so it usually meets the face at many different sites. The work of adhesion is the work to part them, or twice the metal's surface energy if that is less. The contact angle follows from it by the Young–Dupré equation.", "method": "r²SCAN+rVV10 with PAW at 450 eV, in the DFT code. The learned potential PET-MAD searched for the face's reconstruction and the film's placing, and DFT relaxed the lowest that it found, with the ceramic's lower half held and the film's outer layers rigid. There is no dipole correction. Each material's crystal and surface energy, and an insulator's band edges, were calculated once beforehand, and aren't among this design's timed runs.", "check_against_measurements": {"summary": "The work of adhesion was compared with published wetting, mostly read at second hand (Harding 1970, Ogino 1973, Li 1992, Gladkikh 2015, and others). Nearly all is of liquid drops, whose works were divided by 0.78, the median ratio of the liquids' measured tensions to the calculated surface energies. On 46 pairs, changes were 0.73 J/m² off, against 0.84 for predicting none, but changes of substrate alone were no better than predicting none, and Fe, Co and Ni on silica came out about 1 J/m² too low. So the least change is supported only for a change of metal. A single contact angle, fitted to all pairs, does better, at 0.60. Pairs that reacted in the laboratory were left out, though some are allowed here, such as Ti on MgO. The angle was not scored, and the height and the barrier are unchecked. Three pairs that were found later, on Y₂O₃ and BaTiO₃, were missed by 0.4 to 0.6 J/m², and leave those figures nearly as they are. Only 16 of the listed crystals were compared, so the rest are unchecked, as are films of Sb, Bi and compounds.", "properties": {"work of adhesion": {"bar": "missed, with an error in a change of 0.73 J/m² where at most 0.45 was allowed, and 73% of signs right where 80% were needed", "least_change_taken_as_resolved": "0.8 J/m²"}}, "failed": {"a work of adhesion's change between two substrates": "an error in a change of 0.68 J/m², against a bar of 0.45 and 0.60 for predicting no change"}}, "work_of_adhesion_J_per_m2": 0.54, "work_to_part_J_per_m2": 0.54, "work_to_part_before_sides_relax_J_per_m2": 0.7, "work_to_part_by_PET_MAD_J_per_m2": 0.17, "given_back_as_sides_relax_J_per_m2": {"film": 0.07, "ceramic": 0.09}, "contact_angle_degrees": 95, "metal_surface_energy_J_per_m2": 0.59, "ceramic_surface_energy_mean_of_both_faces_J_per_m2": 1.17, "first_layer_above_highest_ceramic_atom_angstrom": 2.62, "first_layer_to_nearest_ceramic_atom": {"Sn–O": {"least_angstrom": 2.24, "mean_angstrom": 3.19, "film_atoms": 16, "film_atoms_near_the_least": 3, "near_means_within_angstrom": 0.35}, "Sn–Th": {"least_angstrom": 3.62, "mean_angstrom": 3.88, "film_atoms": 16, "film_atoms_near_the_least": 12, "near_means_within_angstrom": 0.35}}, "in_the_top_angstrom_of_a_cell_of_the_bare_face": "1 O and 1 Th", "area_angstrom2": 148.7, "film_principal_strains": [0.055, -0.0484], "angle_as_laid_between_film_shortest_in_plane_bond_and_face_shortest_repeat_degrees": 9.6, "k_mesh": [4, 1, 1], "electron_barrier_with_HSE06_edges_eV": 2.37, "ceramic_HSE06_gap_on_its_mesh_eV": 6.26, "barrier_range_over_the_middle_atoms_eV": 0.37, "barrier_definition": "The bulk's HSE06 conduction edge, lined up on the electrostatic potential at the slab's middle atoms, less the slab's r²SCAN+rVV10 Fermi level. The range is the span of those atoms' line-ups. That span is between single sites of a thin, relaxed slab, and isn't the mean's error. In 173 test designs the innermost atoms alone moved the mean by at most about 0.25 eV.", "bulk_HSE06_and_r2SCAN_edges_seconds_on_16_CPUs": 8, "structure_relaxed_by_PET_MAD": {"cell_angstrom": [[5.926, 3.421, 0.0], [-7.901, 20.528, 0.0], [0.0, 0.0, 30.633]], "elements": ["O", "O", "O", "O", "O", "O", "O", "O", "O", "O", "O", "Th", "Th", "Th", "Th", "Th", "Th", "Th", "Th", "Th", "Th", "Th", "O", "O", "O", "O", "O", "O", "O", "O", "O", "O", "O", "O", "O", "O", "O", "O", "O", "O", "O", "O", "O", "O", "Th", "Th", "Th", "Th", "Th", "Th", "Th", "Th", "Th", "Th", "Th", "O", "O", "O", "O", "O", "O", "O", "O", "O", "O", "O", "O", "O", "O", "O", "O", "O", "O", "O", "O", "O", "O", "Th", "Th", "Th", "Th", "Th", "Th", "Th", "Th", "Th", "Th", "Th", "O", "O", "O", "O", "O", "O", "O", "O", "O", "O", "O", "Sn", "Sn", "Sn", "Sn", "Sn", "Sn", "Sn", "Sn", "Sn", "Sn", "Sn", "Sn", "Sn", "Sn", "Sn", "Sn", "Sn", "Sn", "Sn", "Sn", "Sn", "Sn", "Sn", "Sn", "Sn", "Sn", "Sn", "Sn", "Sn", "Sn", "Sn", "Sn", "Sn", "Sn", "Sn", "Sn", "Sn", "Sn", "Sn", "Sn", "Sn", "Sn", "Sn", "Sn", "Sn", "Sn", "Sn", "Sn", "Sn", "Sn", "Sn", "Sn", "Sn", "Sn", "Sn", "Sn", "Sn", "Sn", "Sn", "Sn", "Sn", "Sn", "Sn", "Sn"], "positions_angstrom": [[-1.977, 19.388, 5.5], [-5.927, 19.388, 5.5], [-0.001, 15.966, 5.5], [-3.952, 15.966, 5.5], [1.974, 12.545, 5.5], [-1.977, 12.545, 5.5], [-1.977, 5.703, 5.5], [-0.001, 9.124, 5.5], [3.949, 2.282, 5.5], [-0.001, 2.282, 5.5], [1.974, 5.703, 5.5], [-3.953, 18.248, 6.263], [-1.977, 21.669, 6.263], [-1.977, 14.827, 6.263], [-0.002, 18.248, 6.263], [-0.002, 11.405, 6.263], [-3.953, 11.405, 6.263], [1.973, 7.984, 6.263], [-1.977, 7.984, 6.263], [1.973, 1.142, 6.263], [3.948, 4.563, 6.263], [-0.002, 4.563, 6.263], [-5.927, 17.106, 7.082], [-3.952, 20.527, 7.082], [-3.952, 13.685, 7.082], [-1.977, 17.106, 7.082], [-1.977, 10.264, 7.082], [-0.001, 13.685, 7.082], [-0.001, 6.842, 7.082], [1.974, 10.264, 7.082], [5.924, 3.421, 7.082], [1.974, 3.421, 7.082], [3.949, 6.842, 7.082], [-3.951, 18.246, 8.637], [-1.975, 21.668, 8.637], [-1.975, 14.825, 8.637], [-0.0, 18.246, 8.637], [-0.0, 11.404, 8.637], [-3.951, 11.404, 8.637], [1.975, 7.982, 8.637], [-1.975, 7.982, 8.637], [-5.926, 21.668, 8.637], [3.95, 4.561, 8.637], [-0.0, 4.561, 8.637], [-5.926, 17.106, 9.46], [-3.95, 20.528, 9.46], [-3.95, 13.685, 9.46], [-1.975, 17.106, 9.46], [-1.975, 10.264, 9.46], [-0.0, 13.685, 9.46], [-0.0, 6.842, 9.46], [1.975, 10.264, 9.46], [0.0, 0.0, 9.46], [1.975, 3.421, 9.46], [3.95, 6.842, 9.46], [-2.01, 19.404, 10.312], [-5.931, 19.375, 10.284], [-0.0, 15.966, 10.282], [-3.957, 15.968, 10.28], [1.965, 12.53, 10.298], [-1.977, 12.515, 10.312], [-1.94, 5.709, 10.295], [0.026, 9.15, 10.294], [-3.922, 22.831, 10.305], [-0.032, 2.298, 10.284], [1.956, 5.676, 10.314], [-5.936, 17.113, 11.818], [-4.058, 20.582, 11.854], [-3.958, 13.691, 11.816], [-1.98, 17.097, 11.81], [-1.967, 10.168, 11.85], [0.004, 13.691, 11.817], [0.024, 6.918, 11.861], [2.043, 10.242, 11.875], [0.052, 0.036, 11.848], [1.966, 3.344, 11.832], [3.891, 6.871, 11.828], [-1.989, 19.37, 12.681], [-5.924, 19.334, 12.677], [-0.012, 15.982, 12.672], [-3.96, 15.961, 12.669], [1.939, 12.6, 12.689], [-1.995, 12.57, 12.684], [-1.922, 5.702, 12.665], [0.021, 9.191, 12.691], [3.975, 2.284, 12.684], [-0.04, 2.288, 12.659], [1.973, 5.66, 12.676], [-3.959, 18.245, 13.304], [-1.994, 21.66, 13.309], [-1.981, 14.817, 13.329], [-0.026, 18.256, 13.318], [-0.01, 11.419, 13.297], [-3.955, 11.4, 13.306], [2.038, 7.971, 13.58], [-1.913, 7.97, 13.599], [1.913, 1.188, 13.653], [3.923, 4.56, 13.297], [-0.003, 4.558, 13.265], [4.959, 6.461, 16.381], [7.481, 4.771, 15.855], [2.409, 8.119, 15.803], [6.051, 13.347, 16.447], [1.045, 16.772, 16.376], [3.512, 15.015, 16.422], [-1.462, 18.464, 16.402], [1.974, 23.62, 16.481], [6.489, 9.095, 16.387], [9.045, 7.443, 16.375], [4.155, 10.949, 15.793], [1.733, 12.5, 16.461], [2.665, 19.389, 16.424], [5.17, 17.655, 16.343], [0.192, 21.108, 16.375], [-2.313, 22.798, 16.357], [8.05, 8.089, 19.223], [4.618, 3.0, 19.173], [5.606, 9.845, 19.146], [3.14, 11.508, 19.181], [4.112, 18.377, 19.166], [0.652, 13.241, 19.216], [1.633, 20.099, 19.193], [-0.83, 21.802, 19.193], [6.038, 5.752, 19.154], [0.59, 24.589, 19.22], [3.569, 7.457, 19.24], [7.046, 12.547, 19.153], [2.106, 16.0, 19.164], [4.582, 14.285, 19.239], [-0.363, 17.717, 19.178], [3.09, 22.859, 19.228], [5.276, 6.274, 22.2], [7.745, 4.564, 22.2], [2.807, 7.985, 22.2], [6.264, 13.117, 22.2], [1.325, 16.538, 22.2], [3.794, 14.827, 22.2], [-1.144, 18.248, 22.2], [2.313, 23.38, 22.2], [6.387, 9.268, 22.2], [8.856, 7.557, 22.2], [3.918, 10.978, 22.2], [1.449, 12.689, 22.2], [2.436, 19.532, 22.2], [4.906, 17.821, 22.2], [-0.033, 21.242, 22.2], [-2.502, 22.953, 22.2], [8.239, 7.985, 25.133], [4.782, 2.853, 25.133], [5.77, 9.695, 25.133], [3.301, 11.406, 25.133], [4.288, 18.249, 25.133], [0.832, 13.117, 25.133], [1.819, 19.959, 25.133], [-0.65, 21.67, 25.133], [5.893, 5.847, 25.133], [0.461, 24.664, 25.133], [3.424, 7.557, 25.133], [6.881, 12.689, 25.133], [1.943, 16.11, 25.133], [4.412, 14.4, 25.133], [-0.526, 17.821, 25.133], [2.93, 22.953, 25.133]]}, "structure_relaxed_by_DFT": {"cell_angstrom": [[5.926, 3.421, 0.0], [-7.901, 20.528, 0.0], [0.0, 0.0, 30.633]], "elements": ["O", "O", "O", "O", "O", "O", "O", "O", "O", "O", "O", "Th", "Th", "Th", "Th", "Th", "Th", "Th", "Th", "Th", "Th", "Th", "O", "O", "O", "O", "O", "O", "O", "O", "O", "O", "O", "O", "O", "O", "O", "O", "O", "O", "O", "O", "O", "O", "Th", "Th", "Th", "Th", "Th", "Th", "Th", "Th", "Th", "Th", "Th", "O", "O", "O", "O", "O", "O", "O", "O", "O", "O", "O", "O", "O", "O", "O", "O", "O", "O", "O", "O", "O", "O", "Th", "Th", "Th", "Th", "Th", "Th", "Th", "Th", "Th", "Th", "Th", "O", "O", "O", "O", "O", "O", "O", "O", "O", "O", "O", "Sn", "Sn", "Sn", "Sn", "Sn", "Sn", "Sn", "Sn", "Sn", "Sn", "Sn", "Sn", "Sn", "Sn", "Sn", "Sn", "Sn", "Sn", "Sn", "Sn", "Sn", "Sn", "Sn", "Sn", "Sn", "Sn", "Sn", "Sn", "Sn", "Sn", "Sn", "Sn", "Sn", "Sn", "Sn", "Sn", "Sn", "Sn", "Sn", "Sn", "Sn", "Sn", "Sn", "Sn", "Sn", "Sn", "Sn", "Sn", "Sn", "Sn", "Sn", "Sn", "Sn", "Sn", "Sn", "Sn", "Sn", "Sn", "Sn", "Sn", "Sn", "Sn", "Sn", "Sn"], "positions_angstrom": [[-1.977, 19.388, 5.5], [-5.927, 19.388, 5.5], [-0.001, 15.966, 5.5], [-3.952, 15.966, 5.5], [1.974, 12.545, 5.5], [-1.977, 12.545, 5.5], [-1.977, 5.703, 5.5], [-0.001, 9.124, 5.5], [3.949, 2.282, 5.5], [-0.001, 2.282, 5.5], [1.974, 5.703, 5.5], [-3.953, 18.248, 6.263], [-1.977, 21.669, 6.263], [-1.977, 14.827, 6.263], [-0.002, 18.248, 6.263], [-0.002, 11.405, 6.263], [-3.953, 11.405, 6.263], [1.973, 7.984, 6.263], [-1.977, 7.984, 6.263], [1.973, 1.142, 6.263], [3.948, 4.563, 6.263], [-0.002, 4.563, 6.263], [-5.927, 17.106, 7.082], [-3.952, 20.527, 7.082], [-3.952, 13.685, 7.082], [-1.977, 17.106, 7.082], [-1.977, 10.264, 7.082], [-0.001, 13.685, 7.082], [-0.001, 6.842, 7.082], [1.974, 10.264, 7.082], [5.924, 3.421, 7.082], [1.974, 3.421, 7.082], [3.949, 6.842, 7.082], [-3.951, 18.246, 8.637], [-1.975, 21.668, 8.637], [-1.975, 14.825, 8.637], [-0.0, 18.246, 8.637], [-0.0, 11.404, 8.637], [-3.951, 11.404, 8.637], [1.975, 7.982, 8.637], [-1.975, 7.982, 8.637], [-5.926, 21.668, 8.637], [3.95, 4.561, 8.637], [-0.0, 4.561, 8.637], [-5.926, 17.106, 9.46], [-3.95, 20.528, 9.46], [-3.95, 13.685, 9.46], [-1.975, 17.106, 9.46], [-1.975, 10.264, 9.46], [0.0, 13.685, 9.46], [0.0, 6.842, 9.46], [1.975, 10.264, 9.46], [0.0, 0.0, 9.46], [1.975, 3.421, 9.46], [3.95, 6.842, 9.46], [-1.997, 19.396, 10.291], [-5.93, 19.381, 10.277], [0.001, 15.962, 10.272], [-3.955, 15.964, 10.274], [1.973, 12.532, 10.288], [-1.975, 12.522, 10.288], [-1.948, 5.707, 10.277], [0.021, 9.14, 10.285], [-3.931, 22.824, 10.285], [-0.021, 2.294, 10.277], [1.964, 5.685, 10.296], [-5.934, 17.11, 11.837], [-4.027, 20.574, 11.859], [-3.949, 13.686, 11.833], [-1.973, 17.097, 11.831], [-1.964, 10.189, 11.862], [0.001, 13.682, 11.834], [0.017, 6.903, 11.87], [2.032, 10.234, 11.877], [0.041, 0.031, 11.858], [1.976, 3.358, 11.85], [3.906, 6.864, 11.842], [-1.98, 19.37, 12.672], [-5.918, 19.336, 12.669], [-0.009, 15.974, 12.661], [-3.954, 15.958, 12.665], [1.939, 12.584, 12.674], [-1.991, 12.559, 12.67], [-1.924, 5.694, 12.639], [0.014, 9.182, 12.67], [3.983, 2.281, 12.666], [-0.035, 2.288, 12.651], [1.978, 5.659, 12.667], [-3.95, 18.251, 13.314], [-1.99, 21.668, 13.331], [-1.974, 14.81, 13.36], [-0.011, 18.248, 13.343], [0.01, 11.404, 13.318], [-3.95, 11.394, 13.324], [2.031, 7.972, 13.559], [-1.93, 7.965, 13.582], [1.934, 1.164, 13.618], [3.934, 4.565, 13.322], [0.008, 4.564, 13.287], [4.932, 6.475, 16.297], [7.455, 4.792, 15.813], [2.378, 8.12, 15.782], [6.026, 13.365, 16.369], [1.035, 16.791, 16.36], [3.504, 15.034, 16.357], [-1.474, 18.477, 16.344], [1.947, 23.632, 16.412], [6.552, 9.066, 16.303], [9.105, 7.396, 16.285], [4.182, 10.92, 15.775], [1.757, 12.501, 16.443], [2.72, 19.365, 16.374], [5.197, 17.635, 16.325], [0.233, 21.057, 16.275], [-2.25, 22.747, 16.259], [8.006, 8.15, 19.094], [4.565, 3.021, 19.049], [5.532, 9.857, 19.042], [3.076, 11.53, 19.121], [4.072, 18.407, 19.122], [0.581, 13.271, 19.164], [1.605, 20.138, 19.109], [-0.838, 21.867, 19.047], [6.096, 5.718, 19.028], [0.661, 24.564, 19.123], [3.612, 7.422, 19.114], [7.079, 12.524, 19.066], [2.145, 15.97, 19.126], [4.595, 14.235, 19.144], [-0.32, 17.676, 19.121], [3.166, 22.835, 19.139], [5.264, 6.285, 22.1], [7.733, 4.574, 22.1], [2.795, 7.995, 22.1], [6.252, 13.127, 22.1], [1.314, 16.548, 22.1], [3.783, 14.838, 22.1], [-1.156, 18.259, 22.1], [2.301, 23.391, 22.1], [6.375, 9.278, 22.1], [8.844, 7.568, 22.1], [3.906, 10.989, 22.1], [1.437, 12.699, 22.1], [2.425, 19.542, 22.1], [4.894, 17.831, 22.1], [-0.044, 21.253, 22.1], [-2.514, 22.963, 22.1], [8.227, 7.995, 25.034], [4.77, 2.863, 25.034], [5.758, 9.706, 25.034], [3.289, 11.416, 25.034], [4.276, 18.259, 25.034], [0.82, 13.127, 25.034], [1.807, 19.97, 25.034], [-0.662, 21.68, 25.034], [5.881, 5.857, 25.034], [0.449, 24.674, 25.034], [3.412, 7.568, 25.034], [6.869, 12.7, 25.034], [1.931, 16.121, 25.034], [4.4, 14.41, 25.034], [-0.538, 17.831, 25.034], [2.918, 22.963, 25.034]]}, "run_times": ["search of a film's placings with PET-MAD (163 atoms): 175 s on 16 vCPUs (AMD EPYC).", "r²SCAN+rVV10 relaxation of a slab, 5 runs (64 to 163 atoms): 35 to 797 s each on 16 vCPUs (AMD EPYC, Intel Xeon).", "r²SCAN+rVV10 levels of a slab (163 atoms): 153 s on 16 vCPUs (AMD EPYC)."]}